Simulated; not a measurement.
{"formula": "ScSbS3", "space_group": "P2_1/m", "property": "surface energy and band edges", "of": {"face": "(0 0 1)", "termination": "2 S, with Sb at 1.22 Å beneath it as cut"}, "method": {"name": "r²SCAN+rVV10 on a slab, with HSE06 for the band edges that are marked so", "program": "dft", "known_error": "In our tests on ten faces, ionisation energies were on average 0.4 eV off in HSE06 and 0.8 in r²SCAN, and up to 1.1 and 1.7 too low (MgO), and seven faces' affinities 0.3 and 0.4 eV off on average, and up to 0.9 and 1.2; the surface energy is untested."}, "notes": ["Layers, chains or molecules can stay where the learned potential left them, with forces under the limit, so the outer atoms' moves are unsure.", "The cut breaks no bond between nearest neighbours.", "The slab is bare and stoichiometric. A learned potential (PET-OMat) chose its cut and starting positions, from which r²SCAN+rVV10 relaxed it, with its middle held. A reconstruction may have been missed.", "The values leave out spin–orbit coupling.", "The remaining notes are on the crystal's structure and ground state.", "Without spin–orbit coupling, a narrow gap in r²SCAN+rVV10 of a compound of Sb, Te, Hg or Tl can be too wide as well as too narrow."], "values": {"surface_energy_J_per_m2": 0.14, "cleavage_energy_meV_per_A2": 17.1, "ionisation_energy_eV": 5.71, "electron_affinity_eV": 4.82, "ionisation_energy_hse06_eV": 5.88, "electron_affinity_hse06_eV": 4.55, "gap_at_face_eV": 0.89, "tensile_surface_stress_averaged_over_directions_N_per_m": 0.1, "outer_atoms_move_out_from_slab_middle_A": {"S": 0.01}}, "structure": {"cell": {"a": 6.814, "b": 3.745, "c": 9.112, "beta": 90.61}, "sites": [["Sc", "2e", 0.068, 0.25, 0.1784], ["Sb", "2e", 0.4193, 0.25, 0.8013], ["S", "2e", 0.0942, 0.25, 0.6704], ["S", "2e", 0.4033, 0.25, 0.3361], ["S", "2e", 0.7871, 0.25, 0.9872]], "relaxed_in": "r²SCAN+rVV10", "starting_structure": "a calculated one from the Alexandria database", "slab": {"atoms": 30, "thickness_A": 27.3, "surface_cell": {"a": 3.74, "b": 6.81, "gamma": 90.0}}}, "ground_state": {"method": "r²SCAN+rVV10", "program": "dft", "energy_above_hull_meV_per_atom": 48, "magnetic_order": "none"}, "run_times": {"this_property": ["The learned potential PET-OMat, first guess at the structure, which DFT may not use (10 atoms): 9 s on 4 vCPUs (AMD EPYC).", "The learned potential PET-OMat, screening and relaxations of candidate slabs (at most 128 atoms, 14 faces): 2.8 min on 16 vCPUs (AMD EPYC).", "r²SCAN+rVV10 relaxation in a fixed cell (20 atoms, 24 k-points, cell with vacuum, 5 steps): 3 s on one H100 GPU.", "r²SCAN+rVV10 relaxation in a fixed cell (30 atoms, 24 k-points, cell with vacuum, 2 steps): 28 s on 16 vCPUs (AMD EPYC).", "r²SCAN+rVV10 single point, 3 runs: from 6 s (10 atoms, 160 k-points) to 15 s (20 atoms, 40 k-points, cell with vacuum) on 4 vCPUs (AMD EPYC), summing to 29 s.", "r²SCAN+rVV10 single point (30 atoms, 40 k-points, cell with vacuum): 19 s on 16 vCPUs (AMD EPYC).", "r²SCAN+rVV10 single point with band energies (30 atoms, 40 k-points, bands at 26 k-points, cell with vacuum): 31 s on 16 vCPUs (AMD EPYC).", "r²SCAN+rVV10 single point with band energies, 2 runs (10 atoms, bands at 1 k-point): 5 s (72 k-points) and 5 s (96 k-points) on 4 vCPUs (AMD EPYC).", "HSE06 single point with band energies (10 atoms, 72 k-points, bands at 1 k-point): 25 s on 16 vCPUs (AMD EPYC).", "HSE06 single point (20 atoms, 15 k-points, cell with vacuum): 3.5 min on 16 vCPUs (AMD EPYC).", "Together these used 2.2 vCPU-hours and 3 s of an H100."]}}